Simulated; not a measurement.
{"case": "As in place of Si at the interface of NiSi₂(110) on Si(110)", "method": "The results below are calculated by density functional theory, and not measured. Each follows the name of its functional. The learned potential PET-MAD relaxed 229 starting structures. From its lowest and displacements of the best, r²SCAN in our DFT code (PAW, 500 eV, Gaussian smearing of 0.1 eV) relaxed 19 to 0.02 eV/Å on a shifted 3×3 k-mesh, and gave the listed sites' values on 6×5. The slab has a dipole correction. Its two ends are held, at the distance that PET-MAD's relaxation or else the clean cell gave, unless r²SCAN's stress across it was over 0.3 GPa and so reset that. HSE06, also in our DFT code, ran on the whole cell at r²SCAN's structures. Its value is its difference from r²SCAN on 4×3, added to r²SCAN's. Taking that on 3×3 instead moves the energies and shifts that are given by up to 0.02 eV. For 4 of HSE06's sites our DFT code warned that a state with a gap or unpaired electrons might lie lower, which wasn't pursued. Band edges are the bulk crystal's in the same functional, placed in the cell by the potential at its atoms. For the lower density, only each region's lowest site, and any undistorted rival of a distorted one, were relaxed again by r²SCAN in a wider cell, with spin where they had it and values on 3×3. The meshes leave a change of under about 0.03 eV between the densities unresolved. A site has spin only where a moment is given. Nothing has spin–orbit coupling.", "check_against_measurements": "This method failed its check against measurements: r²SCAN missed 14 segregation and partition energies at silicides and germanides by 0.46 eV (root mean square), against 0.28 eV for guessing zero, though nearly all of those rest on one study each and about half weren't at equilibrium. Its shifts at the lowest site missed 22 measured changes in the effective barrier, mostly at unknown densities of dopant, by 0.26 eV, against 0.29 eV for guessing no change, and had the right sign for only 11 of the 15 that were 0.1 eV or more. No measurement tested the segregation energy from the semiconductor's interior, which site is lowest, the barriers themselves, or any value in HSE06 or at the lower density.", "numerical_checks": "In 24 cases at contacts, r²SCAN single points in VASP came within 0.08 eV of our DFT code's for one segregation energy each and any shift, and a finer k-mesh moved those by up to 0.04 eV. A longer search found no lower site for that energy but for a form of Se in Si that only a dense sheet can take. A slab thinner by a fifth moved four dopants' energies at one contact by up to 0.07 eV from the semiconductor's interior and 0.13 eV from the metal's.", "limits": "This is one ordered interface at 0 K, with one dopant atom in each cell. It has no steps, dislocations, vacancies, clusters or second phases, which can dominate a real sample, and nothing tests whether so much of the dopant would dissolve.", "interface": "Calculated figures here are r²SCAN's, unless another method is named. NiSi₂ (fluorite type, space group Fm-3m, with a = 5.39 Å before straining) is laid with its (110) face on Si(110), and its [0 0 1] direction along the semiconductor's [0 0 1]. The semiconductor has r²SCAN's own lattice, and the contact is strained to fit it, by +1.1% both along that direction and across it. That leaves it under a mean tension of 2.0 GPa, which a relaxed film lacks. That stress lowers a dopant's energy inside the contact by about 0.06 eV for each 5 Å³ that it adds, and does the opposite for one that shrinks the crystal. The Si ends in a plane of 6 Si. The next plane has 6 Si and 3 Ni, and the one over it 6 Si and 3 Ni. The bonds from the semiconductor to the contact, up to 1.2 times the sum of the covalent radii, are 6 Si–Si of 2.37 to 2.61 Å and 3 Si–Ni of 2.37 Å. The slab has 29 Å of the semiconductor under 15 Å of the contact. The contact's far face is held on the strained crystal's sites, and is bare. Hydrogen closes every bond of the semiconductor's far face. The learned potential PET-MAD searched over where each crystal ends and how the two lie, with single atoms of Ni and Si added or removed, and r²SCAN relaxed 10 of its lowest structures. The lowest of those was taken. Short anneals with that potential then found no lower arrangement of the same atoms. The search may have missed a lower structure, and kept only abrupt ones, so any mixing or further reaction of the two crystals is left out. The structure wasn't compared with a measured one.", "definitions": "The segregation energy is that of the cell with As on the lowest site found at the interface, less that with it on the lowest found in one side's interior, both in place of Si. It is negative where the dopant prefers the interface, which reaches from about 5.1 Å under the boundary to 3.8 Å over it. The boundary is the height at which Si, below, meets NiSi₂. The energies in sites count from that lowest site at the interface. Every cell is neutral and has one dopant, so in an interior too the dopants form a sheet. Its carriers can pass to the other side, 1 to 2 nm away, so that reference isn't a bulk crystal's at a set Fermi level. The shift is the doped cell's barrier for electrons less the clean cell's, from the electrostatic potential at the deep atoms of each side, so that it includes any band bending in the first 1 to 2 nm. The barrier for holes changes by as much the other way. A barrier lies between the Fermi level and a band edge of bulk Si, and is negative where the Fermi level is in that band. As was also tried in place of Ni or as an interstitial, with DFT only where the potential put that near the lowest. Sites that replace different atoms are compared at the chemical potentials that the crystals Si and NiSi₂ set.", "warnings": ["Some of these results are doubtful; see the notes after them."], "dopant_density_in_1e14_per_cm2": 1.59, "segregation_energy_eV": {"from the interior of Si": {"r2SCAN": -0.52, "HSE06": -0.61}, "from the interior of NiSi₂": {"r2SCAN": -0.87, "HSE06": -0.76}}, "electron_barrier_shift_eV": {"r2SCAN": -0.25, "HSE06": -0.32}, "lowest_site_at_the_interface": {"relaxed_in": "r2SCAN", "place": "the second atomic layer of Si", "sort": "in place of Si", "height_over_the_boundary_A": -3.0, "neighbours": "4 Si at 2.40 to 2.50 Å", "replaces_atom": 88}, "partition_energy_eV": {"inside NiSi₂ less inside Si": {"r2SCAN": 0.35, "HSE06": 0.15}}, "barriers_eV": {"r2SCAN": {"clean": {"for electrons": 0.33, "for holes": 0.45}, "doped": {"for electrons": 0.08, "for holes": 0.7}}, "HSE06": {"clean": {"for electrons": 0.46, "for holes": 0.69}, "doped": {"for electrons": 0.14, "for holes": 1.01}}}, "at_a_lower_density_in_r2SCAN": {"dopant_density_in_1e14_per_cm2": 0.8, "segregation_energy_eV": {"from the interior of Si": -0.5, "from the interior of NiSi₂": -0.85}, "electron_barrier_shift_eV": -0.14, "neighbours_at_the_interface": "4 Si at 2.41 to 2.49 Å"}, "sites": [{"relaxed_in": "r2SCAN", "place": "the interior of Si", "sort": "in place of Si", "height_over_the_boundary_A": -16.4, "neighbours": "4 Si at 2.43 Å", "replaces_atom": 45, "counts_as_the_interface": false, "energy_eV": {"r2SCAN": 0.52, "HSE06": 0.61}, "raises_the_upper_ends_levels_against_the_lowers_by_eV": {"r2SCAN": 0.39}}, {"relaxed_in": "r2SCAN", "place": "the fifth atomic layer of Si", "sort": "in place of Si", "height_over_the_boundary_A": -8.7, "neighbours": "4 Si at 2.42 to 2.43 Å", "replaces_atom": 53, "counts_as_the_interface": false, "energy_eV": {"r2SCAN": 0.44}, "raises_the_upper_ends_levels_against_the_lowers_by_eV": {"r2SCAN": 0.31}}, {"relaxed_in": "r2SCAN", "place": "the third atomic layer of Si", "sort": "in place of Si", "height_over_the_boundary_A": -4.9, "neighbours": "4 Si at 2.41 to 2.42 Å", "replaces_atom": 85, "counts_as_the_interface": true, "energy_eV": {"r2SCAN": 0.3, "HSE06": 0.33}, "electron_barrier_shift_eV": {"r2SCAN": -0.31, "HSE06": -0.44}}, {"relaxed_in": "r2SCAN", "place": "the second atomic layer of Si", "sort": "in place of Si", "height_over_the_boundary_A": -3.0, "neighbours": "4 Si at 2.41 to 2.43 Å", "replaces_atom": 87, "counts_as_the_interface": true, "energy_eV": {"r2SCAN": 0.17}, "electron_barrier_shift_eV": {"r2SCAN": -0.28}}, {"relaxed_in": "r2SCAN", "place": "the second atomic layer of Si", "sort": "in place of Si", "height_over_the_boundary_A": -3.0, "neighbours": "4 Si at 2.40 to 2.50 Å", "replaces_atom": 88, "counts_as_the_interface": true, "energy_eV": {"r2SCAN": 0.0, "HSE06": 0.0}, "electron_barrier_shift_eV": {"r2SCAN": -0.25, "HSE06": -0.32}}, {"relaxed_in": "r2SCAN", "place": "the first atomic layer of Si", "sort": "in place of Si", "height_over_the_boundary_A": -1.1, "neighbours": "5 Si at 2.42 to 2.74 Å", "replaces_atom": 89, "counts_as_the_interface": true, "energy_eV": {"r2SCAN": 0.21}, "electron_barrier_shift_eV": {"r2SCAN": -0.12}}, {"relaxed_in": "r2SCAN", "place": "the first atomic layer of Si", "sort": "in place of Si", "height_over_the_boundary_A": -1.1, "neighbours": "3 Si at 2.39 to 2.45 Å and 1 Ni at 2.46 Å", "replaces_atom": 90, "counts_as_the_interface": true, "energy_eV": {"r2SCAN": 0.09, "HSE06": 0.06}, "electron_barrier_shift_eV": {"r2SCAN": -0.08, "HSE06": -0.08}}, {"relaxed_in": "r2SCAN", "place": "the interior of NiSi₂", "sort": "in place of Si", "height_over_the_boundary_A": 10.4, "neighbours": "4 Ni at 2.41 to 2.43 Å", "replaces_atom": 137, "counts_as_the_interface": false, "energy_eV": {"r2SCAN": 0.87, "HSE06": 0.76}}], "change_in_an_electrons_potential_energy": {"about": "In r²SCAN, with the dopant on that lowest site: the median over the other atoms in slices of 4 Å, against the deep atoms of Si.", "height_over_the_boundary_A": [-29, -25, -21, -17, -14, -10, -6, -2, 2, 6, 9, 13, 16], "eV": [0.0, 0.0, 0.0, 0.0, -0.01, -0.01, -0.02, 0.07, 0.25, 0.25, 0.25, 0.25, 0.25]}, "structures": {"about": "Cartesian positions in Å, both relaxed in r²SCAN. The doped one has the lowest site at the interface, and began from PET-MAD's relaxed structure. Atoms count from 1.", "cell": [[3.8496, 5.4442, 0.0], [-7.6993, 5.4442, 0.0], [0.0, 0.0, 60.1069]], "boundary_z": 37.58, "held_atoms": [1, 2, 3, 4, 13, 14, 15, 16, 25, 26, 27, 28, 37, 38, 39, 40, 41, 42, 142, 143, 144, 145, 146, 147, 160, 161, 162, 163, 164, 165, 178, 179, 180, 181, 182, 183], "clean": ["Si -1.930 8.170 7.656", "Si -3.856 4.066 7.655", "Si -3.855 5.438 9.564", "Si -1.930 6.798 9.565", "Si -1.926 8.160 11.488", "Si -3.850 4.078 11.488", "Si -3.847 5.438 13.412", "Si -1.922 6.801 13.412", "Si -1.918 8.161 15.338", "Si -3.843 4.079 15.338", "Si -3.839 5.440 17.263", "Si -1.914 6.802 17.264", "Si 1.919 2.726 7.656", "Si -3.855 9.510 7.656", "Si 3.844 5.438 9.565", "Si -5.780 6.798 9.564", "Si 1.924 2.716 11.488", "Si -3.850 9.522 11.488", "Si 3.852 5.438 13.412", "Si -5.771 6.801 13.412", "Si 1.932 2.717 15.338", "Si -3.843 9.523 15.338", "Si 3.860 5.440 17.263", "Si -5.764 6.802 17.264", "Si -1.930 2.726 7.655", "Si -0.006 4.066 7.656", "Si -0.006 5.438 9.565", "Si 1.919 6.797 9.564", "Si -1.926 2.715 11.487", "Si -0.001 4.077 11.488", "Si 0.003 5.438 13.412", "Si 1.928 6.801 13.412", "Si -1.918 2.717 15.337", "Si 0.007 4.079 15.338", "Si 0.011 5.440 17.263", "Si 1.936 6.802 17.263", "H -1.930 7.302 6.440", "H -3.857 4.933 6.439", "H -5.780 7.303 6.439", "H -3.855 10.377 6.439", "H -1.929 1.858 6.439", "H -0.006 4.934 6.439", "Si -1.910 8.162 19.189", "Si -3.835 4.080 19.189", "Si -3.831 5.441 21.114", "Si -1.906 6.803 21.115", "Si -1.902 8.164 23.040", "Si -3.827 4.082 23.039", "Si -3.823 5.442 24.963", "Si -1.898 6.805 24.966", "Si -1.895 8.165 26.892", "Si -3.819 4.083 26.888", "Si -3.815 5.444 28.812", "Si -1.890 6.806 28.819", "Si -1.886 8.167 30.746", "Si -3.811 4.084 30.735", "Si 1.939 2.718 19.189", "Si -3.835 9.525 19.189", "Si 3.868 5.441 21.114", "Si -5.756 6.803 21.115", "Si 1.947 2.720 23.040", "Si -3.827 9.526 23.039", "Si 3.876 5.442 24.964", "Si -5.748 6.805 24.966", "Si 1.955 2.721 26.892", "Si -3.819 9.527 26.888", "Si 3.884 5.444 28.812", "Si -5.740 6.806 28.819", "Si 1.963 2.723 30.746", "Si -3.811 9.528 30.735", "Si -1.910 2.718 19.189", "Si 0.015 4.080 19.189", "Si 0.019 5.441 21.114", "Si 1.944 6.803 21.115", "Si -1.902 2.720 23.040", "Si 0.023 4.082 23.039", "Si 0.026 5.442 24.964", "Si 1.951 6.805 24.966", "Si -1.895 2.721 26.892", "Si 0.030 4.083 26.888", "Si 0.034 5.444 28.812", "Si 1.959 6.806 28.819", "Si -1.886 2.723 30.746", "Si 0.039 4.084 30.735", "Si -3.807 5.452 32.651", "Si -1.882 6.806 32.673", "Si -1.878 8.170 34.596", "Si -3.802 4.075 34.555", "Si -3.806 5.462 36.470", "Si -1.880 6.888 36.571", "Si -3.816 4.119 38.434", "Ni -1.894 8.180 38.553", "Si -3.820 6.965 38.587", "Ni -3.821 5.501 40.384", "Si -5.748 4.171 40.319", "Si -5.744 6.857 40.415", "Ni -1.900 8.260 42.276", "Si -3.824 6.905 42.245", "Si -3.822 9.593 42.256", "Si 3.893 5.452 32.651", "Si -5.732 6.806 32.673", "Si 1.972 2.726 34.596", "Si -3.802 9.519 34.555", "Si 0.044 0.018 36.470", "Si -5.730 6.888 36.571", "Si -3.816 9.563 38.434", "Ni 1.956 2.736 38.553", "Si 0.030 1.521 38.587", "Ni 0.028 0.057 40.383", "Si 1.951 4.171 40.319", "Si -1.894 1.413 40.415", "Ni 1.950 2.816 42.276", "Si 0.026 1.461 42.245", "Si 0.027 4.149 42.256", "Si 0.043 5.452 32.651", "Si 1.968 6.806 32.673", "Si -1.878 2.726 34.596", "Si 0.047 4.075 34.555", "Si 0.044 5.462 36.470", "Si -1.880 1.443 36.571", "Si 0.034 4.119 38.434", "Ni -1.894 2.736 38.553", "Si 0.030 6.965 38.587", "Ni 0.028 5.501 40.384", "Si -1.898 4.171 40.319", "Si -1.894 6.857 40.415", "Ni -1.900 2.816 42.276", "Si 0.026 6.905 42.245", "Si -3.822 4.149 42.256", "Ni 0.026 5.546 44.134", "Si -1.899 4.193 44.146", "Si -1.896 6.887 44.160", "Ni -1.894 2.823 46.050", "Si 0.030 6.910 46.032", "Si -3.815 4.171 46.030", "Ni 0.039 5.539 47.912", "Si -1.888 4.186 47.941", "Si -1.884 6.889 47.935", "Ni -1.880 2.807 49.835", "Si 0.043 6.892 49.826", "Si -3.804 4.172 49.820", "Ni 0.048 5.527 51.719", "Si -1.877 4.179 51.719", "Si -1.877 6.875 51.719", "Ni -1.876 2.805 53.607", "Si 0.049 6.901 53.607", "Si -3.801 4.153 53.607", "Ni 0.026 0.102 44.134", "Si 1.950 4.193 44.146", "Si -1.896 1.443 44.160", "Ni 1.956 2.823 46.050", "Si 0.030 1.466 46.032", "Si 0.034 4.171 46.030", "Ni 0.039 0.095 47.912", "Si 1.962 4.186 47.941", "Si -1.884 1.445 47.935", "Ni 1.969 2.807 49.835", "Si 0.043 1.447 49.826", "Si 0.045 4.173 49.820", "Ni 0.048 0.083 51.719", "Si 1.972 4.179 51.719", "Si -1.877 1.431 51.719", "Ni 1.974 2.805 53.607", "Si 0.049 1.457 53.607", "Si 0.049 4.153 53.607", "Ni -3.823 5.546 44.134", "Si -5.749 4.193 44.146", "Si -5.745 6.887 44.160", "Ni -1.894 8.267 46.050", "Si -3.820 6.910 46.032", "Si -3.815 9.616 46.030", "Ni -3.811 5.539 47.912", "Si -5.737 4.186 47.941", "Si -5.733 6.889 47.935", "Ni -1.880 8.252 49.835", "Si -3.806 6.892 49.826", "Si -3.804 9.617 49.820", "Ni -3.802 5.527 51.719", "Si -5.727 4.179 51.719", "Si -5.727 6.875 51.719", "Ni -1.876 8.249 53.607", "Si -3.801 6.901 53.607", "Si -3.801 9.598 53.607"], "doped": ["Si -1.930 8.170 7.628", "Si -3.856 4.066 7.628", "Si -3.855 5.438 9.537", "Si -1.930 6.798 9.537", "Si -1.927 8.159 11.459", "Si -3.852 4.076 11.459", "Si -3.850 5.436 13.382", "Si -1.925 6.798 13.382", "Si -1.923 8.158 15.306", "Si -3.847 4.075 15.305", "Si -3.845 5.436 17.230", "Si -1.920 6.797 17.230", "Si 1.919 2.726 7.628", "Si -3.855 9.510 7.628", "Si 3.844 5.438 9.537", "Si -5.780 6.798 9.537", "Si 1.922 2.715 11.459", "Si -3.852 9.520 11.459", "Si 3.849 5.436 13.382", "Si -5.775 6.798 13.382", "Si 1.927 2.714 15.306", "Si -3.847 9.519 15.305", "Si 3.854 5.436 17.230", "Si -5.770 6.797 17.230", "Si -1.930 2.726 7.628", "Si -0.006 4.066 7.628", "Si -0.006 5.438 9.537", "Si 1.919 6.797 9.537", "Si -1.927 2.715 11.459", "Si -0.003 4.076 11.459", "Si 0.000 5.436 13.382", "Si 1.925 6.798 13.382", "Si -1.923 2.714 15.306", "Si 0.002 4.075 15.305", "Si 0.005 5.436 17.230", "Si 1.930 6.797 17.230", "H -1.930 7.302 6.412", "H -3.857 4.933 6.411", "H -5.780 7.303 6.412", "H -3.855 10.377 6.412", "H -1.929 1.858 6.412", "H -0.006 4.934 6.412", "Si -1.918 8.157 19.154", "Si -3.842 4.074 19.154", "Si -3.840 5.435 21.078", "Si -1.915 6.796 21.079", "Si -1.913 8.157 23.004", "Si -3.837 4.074 23.002", "Si -3.836 5.435 24.926", "Si -1.910 6.796 24.928", "Si -1.909 8.156 26.854", "Si -3.833 4.073 26.849", "Si -3.833 5.436 28.771", "Si -1.905 6.793 28.778", "Si -1.912 8.156 30.703", "Si -3.829 4.064 30.689", "Si 1.932 2.713 19.155", "Si -3.842 9.519 19.154", "Si 3.859 5.435 21.078", "Si -5.765 6.796 21.079", "Si 1.937 2.713 23.004", "Si -3.837 9.518 23.002", "Si 3.864 5.435 24.926", "Si -5.760 6.797 24.930", "Si 1.942 2.713 26.855", "Si -3.833 9.519 26.850", "Si 3.869 5.436 28.773", "Si -5.756 6.798 28.783", "Si 1.951 2.711 30.712", "Si -3.830 9.524 30.698", "Si -1.918 2.713 19.154", "Si 0.007 4.075 19.154", "Si 0.010 5.435 21.078", "Si 1.935 6.796 21.079", "Si -1.913 2.713 23.003", "Si 0.012 4.074 23.002", "Si 0.015 5.435 24.926", "Si 1.940 6.797 24.928", "Si -1.908 2.714 26.853", "Si 0.017 4.075 26.849", "Si 0.021 5.434 28.773", "Si 1.944 6.797 28.778", "Si -1.898 2.714 30.704", "Si 0.026 4.075 30.697", "Si -3.830 5.464 32.576", "Si -1.888 6.798 32.632", "Si -1.936 8.135 34.563", "As -3.818 4.089 34.545", "Si -3.829 5.563 36.569", "Si -1.879 6.915 36.568", "Si -3.819 4.122 38.442", "Ni -1.894 8.202 38.550", "Si -3.831 6.981 38.622", "Ni -3.826 5.495 40.408", "Si -5.751 4.176 40.329", "Si -5.746 6.858 40.406", "Ni -1.906 8.251 42.275", "Si -3.830 6.900 42.260", "Si -3.827 9.588 42.251", "Si 3.875 5.442 32.617", "Si -5.760 6.809 32.653", "Si 1.949 2.727 34.577", "Si -3.827 9.535 34.535", "Si 0.021 0.043 36.447", "Si -5.771 6.916 36.563", "Si -3.826 9.573 38.415", "Ni 1.935 2.762 38.554", "Si 0.027 1.527 38.597", "Ni 0.024 0.055 40.378", "Si 1.941 4.180 40.328", "Si -1.902 1.412 40.409", "Ni 1.945 2.806 42.270", "Si 0.021 1.455 42.244", "Si 0.023 4.144 42.252", "Si 0.029 5.439 32.614", "Si 1.949 6.797 32.625", "Si -1.854 2.684 34.561", "Si 0.029 4.094 34.536", "Si 0.023 5.481 36.459", "Si -1.905 1.456 36.563", "Si 0.016 4.134 38.425", "Ni -1.901 2.736 38.542", "Si 0.019 6.972 38.601", "Ni 0.014 5.503 40.384", "Si -1.905 4.170 40.319", "Si -1.909 6.861 40.408", "Ni -1.903 2.807 42.271", "Si 0.019 6.902 42.248", "Si -3.828 4.141 42.266", "Ni 0.023 5.537 44.131", "Si -1.902 4.184 44.145", "Si -1.900 6.878 44.162", "Ni -1.893 2.817 46.047", "Si 0.030 6.905 46.030", "Si -3.817 4.163 46.036", "Ni 0.040 5.537 47.911", "Si -1.886 4.182 47.940", "Si -1.885 6.885 47.937", "Ni -1.879 2.808 49.836", "Si 0.045 6.890 49.825", "Si -3.803 4.171 49.823", "Ni 0.048 5.527 51.719", "Si -1.877 4.179 51.719", "Si -1.877 6.875 51.719", "Ni -1.876 2.805 53.607", "Si 0.049 6.901 53.607", "Si -3.801 4.153 53.607", "Ni 0.024 0.091 44.130", "Si 1.948 4.185 44.144", "Si -1.898 1.435 44.160", "Ni 1.955 2.816 46.046", "Si 0.029 1.458 46.029", "Si 0.034 4.167 46.031", "Ni 0.039 0.091 47.911", "Si 1.962 4.181 47.938", "Si -1.883 1.443 47.937", "Ni 1.970 2.807 49.834", "Si 0.044 1.445 49.825", "Si 0.047 4.172 49.821", "Ni 0.048 0.083 51.719", "Si 1.972 4.179 51.719", "Si -1.877 1.431 51.719", "Ni 1.974 2.805 53.607", "Si 0.049 1.457 53.607", "Si 0.049 4.153 53.607", "Ni -3.827 5.535 44.144", "Si -5.752 4.185 44.147", "Si -5.748 6.879 44.160", "Ni -1.895 8.261 46.048", "Si -3.822 6.904 46.036", "Si -3.817 9.610 46.030", "Ni -3.810 5.534 47.915", "Si -5.737 4.181 47.940", "Si -5.733 6.885 47.936", "Ni -1.879 8.251 49.835", "Si -3.806 6.889 49.827", "Si -3.804 9.615 49.821", "Ni -3.802 5.527 51.719", "Si -5.727 4.179 51.719", "Si -5.727 6.875 51.719", "Ni -1.876 8.249 53.607", "Si -3.801 6.901 53.607", "Si -3.801 9.598 53.607"]}, "notes_on_the_results": {"warnings": ["In r²SCAN a site in the first atomic layer of Si is only 0.09 eV over the interface's lowest and gives a shift of −0.08 eV, so the shift hangs on which is taken.", "On some of the other sites r²SCAN's Fermi level reaches a band edge, which limits their shifts."]}, "run_times": ["r²SCAN relaxation in our DFT code, 21 runs (183 atoms): 166 to 535 s each on 16 vCPUs (AMD EPYC).", "search of the dopant's sites with the learned potential PET-MAD (183 atoms): 703 s on 16 vCPUs (AMD EPYC).", "r²SCAN single point in our DFT code, 26 runs (183 atoms): 154 to 663 s each on 16 vCPUs (AMD EPYC).", "HSE06 single point in our DFT code, 12 runs (183 atoms): 333 to 555 s each on 32 vCPUs (AMD EPYC).", "r²SCAN relaxation in our DFT code, 5 runs (366 atoms): 145 to 639 s each on 32 vCPUs (AMD EPYC).", "r²SCAN single point in our DFT code, 4 runs (366 atoms): 187 to 553 s each on 32 vCPUs (AMD EPYC).", "r²SCAN band edges of a bulk crystal in our DFT code, 2 runs (2 atoms): 5 s each on 16 vCPUs (AMD EPYC).", "HSE06 band edges of a bulk crystal in our DFT code (2 atoms): 7 s on 16 vCPUs (AMD EPYC)."]}